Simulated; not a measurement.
{"formula": "Pd3PtS4", "space_group": "P4_2/m", "property": "surface energy and band edges", "of": {"face": "(1 2 1)", "termination": "S, with S at 0.20 Å and Pt at 0.46 Å beneath it as cut"}, "method": {"name": "r²SCAN on a slab, with HSE06 for the band edges that are marked so", "program": "dft", "known_error": "In our tests on ten faces, ionisation energies were on average 0.4 eV off in HSE06 and 0.8 in r²SCAN, and up to 1.1 and 1.7 too low (MgO), and seven faces' affinities 0.3 and 0.4 eV off on average, and up to 0.9 and 1.2; the surface energy is untested."}, "notes": ["The cut breaks 5.7 Pd–S (2.33 to 2.37 Å) and 3.8 Pt–S (2.34 Å) bonds per nm², besides 5.7 Pd–S (3.33 Å) contacts, for the two new faces together.", "The slab is bare and stoichiometric. A learned potential (PET-OMat) chose its cut and starting positions, from which r²SCAN relaxed it, with its middle held. A reconstruction may have been missed.", "The remaining notes are on the crystal's structure and ground state.", "The ground state's two gaps alone don't show whether spin–orbit coupling has inverted the bands.", "With spin–orbit coupling a gap in r²SCAN is usually too narrow, unless the bands are inverted, so it needn't be nearer the real one than the gap without."], "caution": "Some of these results are doubtful; see the notes after them.", "values": {"surface_energy_J_per_m2": 0.95, "ionisation_energy_eV": 5.71, "electron_affinity_eV": 5.53, "ionisation_energy_hse06_eV": 6.16, "electron_affinity_hse06_eV": 5.29, "gap_at_face_eV": 0.18, "tensile_surface_stress_averaged_over_directions_N_per_m": 0.7, "outer_atoms_move_out_from_slab_middle_A": {"S": -0.09}}, "structure": {"cell": {"a": 6.455, "c": 6.647}, "sites": [["Pd", "2c", 0, 0.5, 0], ["Pd", "4j", 0.47, 0.2549, 0], ["Pt", "2e", 0, 0, 0.25], ["S", "8k", 0.1925, 0.3057, 0.2285]], "relaxed_in": "r²SCAN", "starting_structure": "a calculated one, made by putting other elements into a structure from the Materials Project or the Crystallography Open Database and relaxing it with the learned potential PET-OMat", "slab": {"atoms": 96, "thickness_A": 15.9, "surface_cell": {"a": 9.27, "b": 11.29, "gamma": 88.6}}}, "ground_state": {"method": "r²SCAN", "program": "dft", "energy_above_hull_meV_per_atom": 4, "magnetic_order": "none"}, "notes_on_the_results": {"notes": ["The values leave out spin–orbit coupling, which takes the crystal's gap from 0.18 to 0.07 eV, and can move both band edges. If it inverts the bands, the real face may have states that cross the gap.", "The remaining notes are on the crystal's structure and ground state.", "In r²SCAN, a gap as narrow as this crystal's is often half the real one, or less."]}, "run_times": {"this_property": ["The learned potential PET-OMat, first guess at the structure, which DFT may not use (16 atoms): 12 s on 4 vCPUs (AMD EPYC).", "The learned potential PET-OMat, screening and relaxations of candidate slabs, 4 runs: from 2.1 min (at most 128 atoms, 1 face) to 11 min (at most 128 atoms, 13 faces) on 16 vCPUs (AMD EPYC), summing to 18 min.", "r²SCAN relaxation in a fixed cell, 7 runs (cell with vacuum): from 42 s (64 atoms, 9 k-points, 7 steps) to 2.0 min (96 atoms, 16 k-points, 6 steps) on 16 vCPUs (AMD EPYC), summing to 8.2 min.", "r²SCAN single point, 15 runs: from 16 s (32 atoms, 90 k-points) to 3.5 min (96 atoms, 45 k-points, cell with vacuum) on 16 vCPUs (AMD EPYC), summing to 16 min.", "r²SCAN single point (16 atoms, 160 k-points): 24 s on 4 vCPUs (AMD EPYC).", "r²SCAN single point with band energies, 2 runs (cell with vacuum): 2.2 min (80 atoms, 20 k-points, bands at 17 k-points) and 2.9 min (96 atoms, 12 k-points, bands at 14 k-points) on 16 vCPUs (AMD EPYC).", "r²SCAN single point with band energies, 2 runs (16 atoms, bands at 1 k-point): 10 s (54 k-points) and 13 s (5×5×5 k-mesh) on 4 vCPUs (AMD EPYC).", "HSE06 single point with band energies (16 atoms, 54 k-points, bands at 4 k-points): 31 s on 16 vCPUs (AMD EPYC).", "HSE06 single point (16 atoms, 54 k-points): 54 s on 16 vCPUs (AMD EPYC).", "HSE06 single point with band energies (16 atoms, 54 k-points, bands at 3 k-points): 42 s on 16 vCPUs (AMD EPYC).", "HSE06 single point, 3 runs (cell with vacuum): from 2.0 min (48 atoms, 6 k-points) to 5.3 min (64 atoms, 9 k-points) on 16 vCPUs (AMD EPYC), summing to 10 min.", "Together these used 16 vCPU-hours.", "These runs were for 4 cuts of its faces together."]}}